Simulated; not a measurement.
{"formula": "BaLa2WO7", "space_group": "P2_1/c", "property": "Bader charges", "method": {"name": "r²SCAN, with Bader's analysis of the density", "program": "our DFT code", "known_error": "In our tests on over 100 crystals, our DFT code's and VASP's mean charges of an element differed by 0.01 e in the median, and by about 0.3 e at most, in perchlorates, where our DFT code's match a calculation with all the electrons."}, "notes": ["Sites are numbered by element in the order of the structure's list, and are given only where an element's atoms differ by 0.05 e or more.", "A Bader charge is not an oxidation state: in a salt it's usually smaller, and in an alloy it also counts how the atoms share the space.", "Our own script averages the atoms' charges, and gives any maximum of the density on a bond between two like atoms of a non-metal or metalloid to those atoms.", "The values leave out spin–orbit coupling.", "The remaining notes are on the crystal's structure and ground state.", "In a wide-gap oxide of Ti, V, Nb, Ta, Mo or W, the gap in r²SCAN is typically 0 to 15% below the measured edge of absorption, by our tests."], "structure": {"cell": {"a": 8.906, "b": 5.84, "c": 12.881, "beta": 105.07}, "sites": [["Ba", "4e", 0.0176, 0.0174, 0.3654], ["La", "4e", 0.3042, 0.5127, 0.4162], ["La", "4e", 0.4333, 0.0176, 0.6319], ["W", "4e", 0.2182, 0.0264, 0.1616], ["O", "4e", 0.0045, 0.0263, 0.1572], ["O", "4e", 0.1931, 0.2383, 0.0418], ["O", "4e", 0.2051, 0.7305, 0.5692], ["O", "4e", 0.2423, 0.189, 0.7479], ["O", "4e", 0.2648, 0.6457, 0.7927], ["O", "4e", 0.4425, 0.0471, 0.1784], ["O", "4e", 0.4949, 0.2381, 0.4901]], "relaxed_in": "r²SCAN", "starting_structure": "a calculated one from the Materials Project"}, "values": {"mean_charges_e": {"Ba": 1.6, "La": 2.17, "W": 3.09, "O": -1.29}, "charges_of_unlike_sites_e": {"O1": -1.26, "O2": -1.29, "O3": -1.26, "O4": -1.32, "O5": -1.28, "O6": -1.29, "O7": -1.34}, "mean_basin_volumes_Å3": {"Ba": 22.7, "La": 17.9, "W": 8.6, "O": 13.5}}, "ground_state": {"method": "r²SCAN", "program": "our DFT code", "energy_above_hull_meV_per_atom": 0, "magnetic_order": "none"}, "notes_on_the_results": {"notes": ["The remaining notes are on the crystal's structure and ground state.", "The crystal's relaxation began in space group Pc with 44 atoms in the primitive cell, and ended within 0.03 Å of the higher symmetry of space group P2_1/c."]}, "run_times": {"this_property": ["Our DFT code, r²SCAN single point with Bader charges (44 atoms, 72 k-points): 39 s on 16 vCPUs (AMD EPYC)."]}}